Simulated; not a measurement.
{"formula": "CrAu14In", "space_group": "Amm2", "property": "Mössbauer parameters", "of": {"nucleus": "197Au"}, "method": {"name": "r²SCAN", "program": "dft", "known_error": "Those of linear gold(I) were 11 to 38% too small, and those of square-planar gold(III) up to 1.9 mm/s off, most of all where the measured one is near zero. These runs use the DFT code's usual PAW data, as the ground state did."}, "notes": ["The hyperfine field rests on the calculated magnetic order, leaves out its orbital and dipolar parts, which can be as large, and isn't given as a value. It has hardly been tested at this nucleus, and may be several times off.", "Spin–orbit coupling is left out, which can move the gradients at and beside Au and In. In our tests it moved some heavy elements' by next to nothing, and Bi's in Bi₂Se₃ by over half.", "The gradients are those of the magnetic state, whose order, uneven filling of the orbitals or slight distortion can give a site a gradient or an asymmetry that the structure's symmetry forbids.", "Where the asymmetry is near 1, the signs and Vzz's axis say little.", "The remaining notes are on the crystal's structure and ground state.", "r²SCAN puts the magnetic metals Cr, Fe and Co too low in energy beside many of their compounds, so one that has been made can seem unstable, most of all where that element is among its competing phases.", "A non-collinear magnetic order, of which none was calculated, may be lower.", "r²SCAN can give a metal moments that are too large, or that the real one lacks, and can choose the wrong order."], "caution": "Some of these results are doubtful; see the notes after them.", "values": {"sites": {"Au1": {"isomer_shift_mm_per_s": null, "quadrupole_splitting_mm_per_s": -0.27, "Vzz_1e21_V_per_m2": -2.4, "asymmetry": 0.65, "Vzz_axis": "along c", "contact_hyperfine_field_T": null}, "Au2": {"isomer_shift_mm_per_s": null, "quadrupole_splitting_mm_per_s": 0.37, "Vzz_1e21_V_per_m2": 3.41, "asymmetry": 0.4, "Vzz_axis": "along a", "contact_hyperfine_field_T": null}, "Au3": {"isomer_shift_mm_per_s": null, "quadrupole_splitting_mm_per_s": 0.24, "Vzz_1e21_V_per_m2": 2.24, "asymmetry": 0.2, "Vzz_axis": "along its bonds to Au and Cr", "contact_hyperfine_field_T": null}, "Au4": {"isomer_shift_mm_per_s": null, "quadrupole_splitting_mm_per_s": 0.46, "Vzz_1e21_V_per_m2": 4.12, "asymmetry": 0.52, "Vzz_axis": "along its bonds to Au and In", "contact_hyperfine_field_T": null}, "Au5": {"isomer_shift_mm_per_s": null, "quadrupole_splitting_mm_per_s": 0.94, "Vzz_1e21_V_per_m2": 7.74, "asymmetry": 0.98, "contact_hyperfine_field_T": null}, "Au6": {"isomer_shift_mm_per_s": null, "quadrupole_splitting_mm_per_s": -0.13, "Vzz_1e21_V_per_m2": -1.17, "asymmetry": 0.2, "Vzz_axis": "towards a neighbouring Au", "contact_hyperfine_field_T": null}, "Au7": {"isomer_shift_mm_per_s": null, "quadrupole_splitting_mm_per_s": -0.54, "Vzz_1e21_V_per_m2": -4.65, "asymmetry": 0.81, "Vzz_axis": "at 45° to its shortest bond (to Au)", "contact_hyperfine_field_T": null}}}, "structure": {"cell": {"a": 9.536, "b": 5.973, "c": 9.923}, "sites": [["Cr", "2a", 0, 0, 0], ["Au", "2b", 0.5, 0, 0.1546], ["Au", "2b", 0.5, 0, 0.6544], ["Au", "4c", 0.2475, 0, 0.8275], ["Au", "4c", 0.2519, 0, 0.3272], ["Au", "4d", 0, 0.2477, 0.251], ["Au", "4e", 0.5, 0.2494, 0.9054], ["Au", "8f", 0.2468, 0.2466, 0.0761], ["In", "2a", 0, 0, 0.5021]], "relaxed_in": "r²SCAN", "starting_structure": "a calculated one from the Alexandria database"}, "ground_state": {"method": "r²SCAN", "program": "dft", "energy_above_hull_meV_per_atom": 26, "magnetic_order": "ferromagnetic"}, "notes_on_the_results": {"notes": ["The parameters are for atoms at rest. Velocities are for the γ ray of 77.3 keV. The splitting has the sign of eQVzz, for the ground level's tabulated quadrupole moment Q of +547 mb (Stone, IAEA, INDC(NDS)-0833, 2021). A site's number counts its element's sites in the structure's order.", "At Au1 the isomer shift comes out as −0.55 mm/s.", "At Au1 the calculation gives a contact hyperfine field of −0.9 T, counted as positive along the crystal's net spin moment.", "At Au2 the isomer shift comes out as −0.59 mm/s.", "At Au2, a coarser mesh of k-points changes the quadrupole splitting by 0.03 mm/s.", "At Au2 the calculation gives a contact hyperfine field of −48.2 T, counted as positive along the crystal's net spin moment.", "At Au3 the isomer shift comes out as −0.65 mm/s.", "At Au3 the calculation gives a contact hyperfine field of −22.7 T, counted as positive along the crystal's net spin moment.", "At Au4 the isomer shift comes out as −1.01 mm/s.", "At Au4 the calculation gives a contact hyperfine field of +14.1 T, counted as positive along the crystal's net spin moment.", "At Au5 the isomer shift comes out as +0.73 mm/s.", "At Au5 the asymmetry is so near 1 that the quadrupole splitting and Vzz have no sign.", "At Au5 the calculation gives a contact hyperfine field of −60.7 T, counted as positive along the crystal's net spin moment.", "At Au6 the isomer shift comes out as −0.94 mm/s.", "At Au6, a coarser mesh of k-points changes the quadrupole splitting by 0.02 mm/s.", "At Au6 the calculation gives a contact hyperfine field of +2.1 T, counted as positive along the crystal's net spin moment.", "At Au7 the isomer shift comes out as −0.02 mm/s.", "At Au7 the calculation gives a contact hyperfine field of −41.8 T, counted as positive along the crystal's net spin moment.", "By Löwdin's projections in the DFT code, Au4's d orbitals hold 9.77 electrons, and dxy + dx²−y² − (dxz + dyz)/2 − dz² is +0.02, with z along the axis of Vzz; Au5's d orbitals hold 9.73 electrons, and dxy + dx²−y² − (dxz + dyz)/2 − dz² is +0.04, with z along the axis of Vzz; Au7's d orbitals hold 9.75 electrons, and dxy + dx²−y² − (dxz + dyz)/2 − dz² is −0.01, with z along the axis of Vzz. These counts move charge from anions to cations, so they compare only between sites with like neighbours, and to about 0.03 electron. A positive imbalance makes Vzz more positive, but uneven p orbitals, which aren't counted, often outweigh it.", "The isomer shift is against a source in Pt, from the density at the nucleus by a straight line that is fitted to the measured shifts of 12 sites. It misses those by nearly a fifth of their range, so the shift isn't given as a value."]}, "run_times": {"this_property": ["r²SCAN single point with electric field gradients (16 atoms, 640 k-points, spin-polarised): 89 s on 16 vCPUs (Intel Xeon).", "r²SCAN single point with electric field gradients on a coarser k-mesh as a check (16 atoms, 336 k-points, spin-polarised): 3.4 min on 16 vCPUs (Intel Xeon).", "r²SCAN single point (16 atoms, 768 k-points, spin-polarised): 8.1 min on 16 vCPUs (Intel Xeon).", "Together these used 3.4 vCPU-hours."]}}